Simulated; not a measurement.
{"formula": "VO2", "space_group": "P4_2/mnm", "property": "phonon spectrum", "method": {"name": "harmonic phonons by finite displacements in r²SCAN+U", "program": "The DFT code for the forces and phonopy 4.13 for the interpolation, with our own scripts for the force constants and sums", "known_error": "In our tests of r²SCAN on magnetic insulators, mostly with a U, the highest optical frequency at Γ, without any longitudinal shift, was typically 1% from the measured one and at worst 35% (17 crystals), and the entropy, which lacks the spins' part, up to 22% too low (4)."}, "notes": ["The force constants are from frozen waves at 8 distinct wavevectors, on a superlattice that is at least 8 Å across.", "In its magnetic state the force constants repeat in a cell 2 times the primitive one, in which modes are counted.", "The LO–TO splitting is from Born charges and ε∞ found by perturbation theory with PBEsol+U, on the crystal as relaxed in PBEsol+U, with a U of 2.4 eV on V, so the longitudinal modes and the highest frequency are less sure than the rest.", "The modes are counted in a larger cell than the crystal's primitive one, and each wave holds several of the crystal's own. So Γ, the zone's boundary and a wave that doubles the cell are here the larger cell's, and no frequency counts as the crystal's value at one of those.", "On a superlattice under 10 Å across the displacements may be off by 5% or more, since it has few of the long waves on which they rest.", "The sums over the modes are given whether or not the crystal survives to each temperature, and leave out anharmonicity, thermal expansion and the spins' part.", "An instability between the calculated wavevectors could be missed, as could a weak one to a uniform strain.", "The Debye temperature is that of a Debye spectrum with the same mean frequency, and can lie far from the usual one, which rests on the sound waves.", "The dispersion's lines are in the reciprocal axes of the conventional cell, and run from Γ up to the wave that doubles the cell in which modes are counted, so each point also has the modes that are folded onto it. A point with * is interpolated, which is least sure for the lowest branches, and can make a real mode imaginary. At ζ = 0 the longitudinal modes have their shift for that direction. On a superlattice under 10 Å across, a low mode with * can be off by half or more, as one was in our test of HfVGe. The moments make some equivalent directions unlike. Each line is only one of those, and its indices don't say which.", "Wavevectors q are in the reciprocal axes of the conventional cell.", "The remaining notes are on the crystal's structure and ground state.", "A measured crystal that otherwise matches it is reported with a distortion to a lower symmetry, which the calculated one lacks.", "r²SCAN+U can choose the wrong magnetic order, or give one to a crystal that really has none.", "A U can give moments to a compound with one d electron that really has none, as it does the metal SrVO₃, and VO₂, whose ions really pair."], "caution": "The crystal's structure or ground state is in some doubt; see the notes after the results.", "values": {"has_imaginary_modes": false, "highest_frequency_cm-1": 826, "dispersion_in_the_larger_cell_cm-1": {"(ζ, 0, 0)": {"ζ = 0": [0, 0, 0, 106, 119, 153, 161, 164, 192, 206, 207, 241, 242, 309, 311, 358, 369, 379, 388, 403, 422, 433, 443, 457, 482, 486, 489, 503, 521, 541, 567, 622, 658, 674, 813, 820], "ζ = 1/4*": [78, 96, 154, 154, 183, 184, 205, 209, 215, 223, 247, 274, 276, 317, 319, 346, 347, 379, 388, 400, 411, 415, 431, 443, 481, 486, 490, 508, 517, 535, 557, 606, 666, 678, 805, 825], "ζ = 1/2": [127, 127, 186, 186, 211, 211, 251, 251, 287, 287, 295, 295, 311, 311, 321, 321, 357, 357, 393, 393, 398, 398, 417, 417, 480, 480, 507, 507, 534, 534, 562, 562, 667, 667, 812, 812]}, "(ζ, ζ, 0)": {"ζ = 0": [0, 0, 0, 106, 110, 153, 161, 163, 206, 207, 214, 241, 242, 308, 311, 357, 369, 376, 388, 408, 422, 433, 443, 457, 482, 482, 486, 499, 526, 541, 567, 622, 667, 674, 804, 820], "ζ = 1/4*": [83, 101, 143, 157, 195, 202, 212, 221, 231, 243, 247, 258, 281, 293, 309, 313, 356, 371, 381, 395, 402, 419, 442, 451, 453, 481, 496, 502, 526, 532, 544, 585, 679, 690, 792, 818], "ζ = 1/2": [62, 62, 123, 123, 129, 129, 209, 209, 237, 237, 276, 276, 297, 297, 320, 320, 368, 368, 384, 384, 388, 388, 442, 442, 459, 459, 493, 493, 541, 541, 564, 564, 677, 677, 780, 780]}, "(0, 0, ζ)": {"ζ = 0": [0, 0, 0, 106, 119, 153, 159, 161, 164, 206, 207, 241, 242, 305, 309, 369, 371, 379, 388, 422, 433, 443, 457, 472, 482, 486, 489, 503, 515, 541, 567, 622, 643, 674, 682, 820], "ζ = 1/4*": [94, 111, 127, 159, 197, 208, 210, 229, 240, 248, 271, 289, 307, 313, 316, 332, 341, 355, 361, 395, 401, 418, 438, 450, 477, 482, 485, 491, 537, 546, 550, 572, 639, 717, 750, 788], "ζ = 1/2": [127, 127, 186, 186, 211, 211, 251, 251, 287, 287, 295, 295, 311, 311, 321, 321, 357, 357, 393, 393, 398, 398, 417, 417, 480, 480, 507, 507, 534, 534, 562, 562, 667, 667, 812, 812]}}, "density_of_states": {"bin_width_cm-1": 50, "percent_of_modes": [0, 2, 7, 6, 12, 10, 10, 11, 10, 10, 8, 4, 0, 3, 3, 4, 1]}, "mean_frequency_cm-1": 383, "mean_frequency_by_element_cm-1": {"V": 282, "O": 434}, "debye_temperature_of_the_mean_frequency_K": 735, "widest_gap_cm-1": 14, "branch_groups": [{"branches": 32, "range_cm-1": [0, 622], "kinetic_energy_percent": {"O": 64, "V": 36}}, {"branches": 4, "range_cm-1": [636, 826], "kinetic_energy_percent": {"O": 91}}], "zero_point_energy_meV_per_atom": 71.3, "vibrational_free_energy_meV_per_atom": {"50 K": 71, "100 K": 70, "200 K": 64, "298 K": 50, "600 K": -26, "1000 K": -182}, "vibrational_entropy_J_per_K_mol_atoms": {"50 K": 0.5, "100 K": 2.9, "200 K": 9.8, "298 K": 16.4, "600 K": 31.2, "1000 K": 43.3}, "isochoric_heat_capacity_J_per_K_mol_atoms": {"50 K": 1.5, "100 K": 6.1, "200 K": 14.2, "298 K": 18.6, "600 K": 23.0, "1000 K": 24.2}, "isochoric_specific_heat_at_298_K_J_per_g_K": 0.672, "mean_on_site_force_constant_N_per_m": {"V": 307, "O": 205}, "rms_displacement_along_one_axis_at_298_K_Å": {"V": 0.069, "O": 0.072}, "rms_displacement_along_one_axis_at_0_K_Å": {"V": 0.04, "O": 0.054}, "rms_displacement_by_axis_at_298_K_Å": {"V": {"c": 0.069, "perpendicular to c": 0.068}, "O": {"c": 0.07, "perpendicular to c": 0.073}}}, "measured": ["Measured on VO2 (semiconducting (low-temperature), P21/c): Debye temperature 750 K (150 to 300 K, calorimetric, heat capacity).", "Measured on VO2 (P21/c): Debye temperature 750 K.", "Measured on VO2 (P21/c): Debye temperature 700 K (calorimetric, from heat capacity at 50-100 K, vacuum adiabatic calorimetry).", "Measured on VO2 (P21/c): heat capacity 19.8 J/(K·mol of atoms) (298 K).", "Measured on V2O4 (P21/c): heat capacity 115.4 J/(mol K) (298.15 K).", "Measured on V2O4 (P21/c): heat capacity 28.3 cal/(mol K) (298 K).", "Measured on V2O4 (P21/c): standard entropy 101.7 J/(mol K) (298 K).", "Measured on VO2 (alpha, monoclinic, P21/c): standard entropy 51.5 J/(mol K) (298 K)."], "structure": {"cell": {"a": 4.448, "c": 2.997}, "sites": [["V", "2a", 0, 0, 0], ["O", "4f", 0.2985, 0.2985, 0]], "relaxed_in": "r²SCAN+U (U = 1 eV on V)", "starting_structure": "a calculated one from the Alexandria database"}, "ground_state": {"method": "r²SCAN+U", "program": "dft", "energy_above_hull_meV_per_atom": 9, "magnetic_order": "ferromagnetic", "kind_of_order_is_decided_in_this_method": false}, "notes_on_the_results": {"notes": ["At Γ the optical modes are at 103, 106, 119, 153, 161, 164, 206, 207, 233, 241, 242, 309, 311, 369, 374, 379, 388, 422, 433, 443, 457, 474, 482, 486, 489, 503, 529, 541, 567, 622, 674, 677 and 820 cm⁻¹. That is without the field of a longitudinal wave, which raises no mode above the highest.", "On the zone's boundary, where a wave doubles the cell, the lowest mode at each point is 62 cm⁻¹ at q = (1/2, 1/2, 0), 77 cm⁻¹ at q = (1/4, 0, 1/4), 102 cm⁻¹ at q = (1/2, 1/4, 1/4) and 127 cm⁻¹ at q = (1/2, 0, 0). The softest has 94% of its kinetic energy on V, and moves the atoms mostly perpendicular to c. V moves furthest.", "The forces are those of its calculated ferromagnetic order at 0 K.", "The remaining notes are on the crystal's structure and ground state.", "The crystal's relaxation began in space group Imma with 12 atoms in the primitive cell, and ended within 0.03 Å of the higher symmetry of space group P4_2/mnm.", "The crystal lies 9 meV per atom above another structure of this formula, one from our own calculations in space group P2_1/c.", "The magnetic order is undecided, since the lowest states are too close to rank with confidence.", "The gap depends on the order: in r²SCAN+U and on the same k-points, another state, with opposed spins and no net moment, has a gap that is 0.41 eV wider.", "A distortion to a lower symmetry strains the crystal by up to 0.3% and shifts atoms by up to 0.08 Å, which is averaged out in the structure that is given."]}, "run_times": {"this_property": ["r²SCAN+U single point, 83 runs (spin-polarised): from 44 s (48 atoms, 120 k-points) to 18 min (96 atoms, 60 k-points) on 16 vCPUs, summing to 8.3 h.", "PBEsol+U single point, 3 runs (48 atoms, spin-polarised): from 9 s (24 k-points) to 34 s (128 k-points) on 16 vCPUs, summing to 61 s.", "PBEsol+U single point (6 atoms, 648 k-points, spin-polarised): 22 s on 4 vCPUs (Intel Xeon).", "PBEsol+U search for the lowest filling of the orbitals (48 atoms, 6 k-points, spin-polarised, light settings): 5.3 min on 4 vCPUs (Intel Xeon).", "PBEsol+U relaxation, 3 runs (48 atoms, spin-polarised): from 26 s (90 k-points, 2 steps) to 80 s (54 k-points, 6 steps) on 16 vCPUs, summing to 2.7 min.", "PBEsol+U single point with band energies (6 atoms, 648 k-points, bands at 564 k-points, spin-polarised): 16 s on 16 vCPUs (Intel Xeon).", "PBEsol+U single point with band energies, 2 runs (6 atoms, 648 k-points, spin-polarised): 19 s (bands at 60 k-points) and 21 s (bands at 90 k-points) on 4 vCPUs (Intel Xeon).", "PBEsol+U DFPT permittivity and Born charges with their ground state (6 atoms, 648 k-points, further k-points of its own for the field's response, spin-polarised): 71 s on 16 vCPUs (AMD EPYC).", "phonopy, phonon spectrum and thermal properties from given force constants (12 atoms): 4 s on 4 vCPUs (AMD EPYC).", "phonopy, phonon density of states from given force constants (12 atoms): 2 s on 4 vCPUs (AMD EPYC).", "phonopy, phonon dispersion from given force constants (12 atoms): 1 s on 4 vCPUs (AMD EPYC).", "Together these used 134 vCPU-hours."]}}